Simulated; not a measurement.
{"formula": "Ba4SeS3", "space_group": "Cmmm", "property": "point defect", "of": {"defect": "V on Ba's site", "site": ["Ba", "4j", 0, 0.2473, 0.5]}, "method": {"name": "HSE06 supercell at one k-point, with the atoms held where r²SCAN+rVV10 left them after a search in PBEsol, and corrected for its size", "program": "VASP 6.6.1, with our DFT code for the band gap and the permittivities, and pydefect 0.10.1 for the correction", "known_error": "Twelve levels of V to Ni in five semiconductors, none an oxide or halide, lay 0.2 eV too near the valence band on average and up to 0.75."}, "notes": ["VASP then ran HSE06 on five of the defect's structures and on the perfect cell, with the atoms held. Those are the states that were stable in r²SCAN or might become so, with any other spin that lay lowest in PBEsol but that neither of the two could hold, and the hybrid hasn't tested any other charge. The valence-band top is the perfect cell's highest level, moved by r²SCAN's step from its k-point to the true top, and the gap of 3.0 eV is HSE06's by our DFT code.", "Where V has a partly filled d or f shell, its levels are less sure, since its structures and spins come from semilocal functionals, and a hybrid too can misplace such a shell.", "Only the nearest neighbours are listed, so longer bonds may be left out.", "The remaining notes are on the crystal's structure and ground state.", "The gap in r²SCAN+rVV10 is typically 20 to 30% too narrow, by our tests."], "caution": "Some of these results are doubtful; see the notes after them.", "values": {"host_band_gap_eV": 2.99, "stable_charges": [2, 1, 0], "transition_levels": [{"charges": "+2/+1", "above_valence_band_eV": 0.66, "below_conduction_band_eV": 2.33}, {"charges": "+1/0", "above_valence_band_eV": 1.64, "below_conduction_band_eV": 1.35}]}, "structure": {"cell": {"a": 9.118, "b": 12.894, "c": 4.558}, "sites": [["Ba", "4g", 0.2446, 0, 0], ["Ba", "4j", 0, 0.2473, 0.5], ["Se", "2c", 0.5, 0, 0.5], ["S", "2d", 0, 0, 0.5], ["S", "4e", 0.25, 0.25, 0]], "relaxed_in": "r²SCAN+rVV10", "starting_structure": "a calculated one from the Alexandria database"}, "ground_state": {"method": "r²SCAN+rVV10", "program": "our DFT code", "energy_above_hull_meV_per_atom": 5, "magnetic_order": "none"}, "notes_on_the_results": {"notes": ["Charges from +4 to −1 were calculated, in a supercell of 48 atoms whose images lie 12.1 Å apart. There, at one mean-value k-point, away from Γ, VASP relaxed 33 defect structures with PBEsol, and then, with r²SCAN+rVV10, the best at each charge that the defect held. A relaxation stops, often at its first step in the second functional, once it is predicted to gain under 4 meV more in the first or 8 meV in the second, and that gain is counted. One that runs out of steps may have up to 50 meV left. The size correction (after Kumagai and Oba) uses a static permittivity of 12.7. Of two sites it is on the one that is lowest at a charge of +3, by 0.16 eV in PBEsol. Its other charges were started only there, and on another site its levels may differ.", "As the Fermi level rises through the gap, the defect's charge goes from +2 to +1, then 0. (+2/+1) lies 0.66 eV above the valence-band top and 2.33 eV below the conduction-band bottom. (+1/0) lies 1.64 eV above the valence-band top and 1.35 eV below the conduction-band bottom. No negative state was found to be stable in the gap.", "Counting from the valence-band top, the study from r²SCAN+rVV10's energies, in the same gap, has (+3/+2) at 0.03 eV; (+2/+1) at 0.94 eV; (+1/0) at 1.75 eV.", "At a charge of +2, with one unpaired electron and 89% of the atoms' spin on one V, it has 4 S at 2.24 to 2.29 Å, where Ba had 5 S at 3.19 to 3.22 Å and 1 Se at 3.26 Å (of which 1 Se is now 4.12 Å away and 1 S is now 4.23 Å away), and lies 0.9 Å off the site, and 2 S atoms have moved 1.1 Å towards the defect's site. At a charge of +1, with two unpaired electrons and 95% of the atoms' spin on one V, it has 4 S at 2.39 to 2.42 Å, where Ba had 5 S at 3.19 to 3.22 Å and 1 Se at 3.26 Å (of which 1 Se is now 3.98 Å away and 1 S is now 4.10 Å away), and lies 0.7 Å off the site, and 2 S atoms have moved 0.9 Å towards the defect's site. At a charge of 0, with three unpaired electrons and 98% of the atoms' spin on one V, it has 4 S at 2.59 to 2.73 Å, where Ba had 5 S at 3.19 to 3.22 Å and 1 Se at 3.26 Å (of which 1 Se is now 3.59 Å away and 1 S is now 3.80 Å away), and lies 0.5 Å off the site.", "HSE06 often makes so wide a gap too narrow, by a few tenths of an eV or, in the widest, by over 2 eV, so levels may lie further from one edge or both than is given, and one just inside the true gap may be missed."]}, "run_times": {"this_property": ["Our DFT code, r²SCAN single point, 2 runs (8 atoms): 7 s (32 k-points) and 11 s (128 k-points) on 4 vCPUs (AMD EPYC).", "Our DFT code, r²SCAN single point with band energies, 2 runs (8 atoms, 32 k-points): 9 s (bands at 15 k-points) and 15 s (bands at 63 k-points) on 4 vCPUs (AMD EPYC).", "Our DFT code, HSE06 single point with band energies (8 atoms, 45 k-points, bands at 3 k-points): 53 s on 16 vCPUs (Intel Xeon).", "Our DFT code, r²SCAN single point with band energies (8 atoms, 105 k-points, bands at 4 k-points): 14 s on 4 vCPUs (Intel Xeon).", "Our DFT code, r²SCAN DFPT Γ-point phonons, permittivity and Born charges with their ground state (8 atoms, 54 k-points, further k-points of its own for the field's response): 37 s on 16 vCPUs (Intel Xeon).", "pydefect, finite-size charge corrections, 38 runs: 1 to 4 s each on 4 vCPUs, summing to 85 s.", "Its runs, timed or not, include those on the perfect crystal, and the semilocal search for the defect's structures."]}}